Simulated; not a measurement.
{"formula": "CsNa3Pa4O12", "space_group": "Im-3", "property": "relaxed structure and formation energy", "method": {"name": "r²SCAN", "program": "dft", "known_error": "On compounds of Pa to Cm in our tests, with or without rVV10, it missed over 50 measured formation enthalpies by 0.07 to 0.08 eV per atom and 147 volumes by 2.2% on average. Its competing phases and elements may have used any of our builds. Put on one zero, their energies agreed within 0.13 meV per atom in nine of ten, but about one magnetic run in fifty ended in another state."}, "notes": ["A learned potential took the relaxation's first steps, and DFT finished it. No distortion of lower symmetry was looked for, except any that an order of spins or orbitals brings, so the crystal may be unstable against one.", "The values with spin–orbit coupling rest on a further run, with no atom moved. All the others leave it out. With Pa to Cm we haven't tested the coupling's effect on the formation energy against measurement, and it can differ much between functionals and between programs.", "The hull is built from a list of measured and predicted phases of these elements, in the same method. Most of those were relaxed by a learned potential and then loosely by DFT, which in a few left the potential's cell as it was.", "In our tests the cohesive energies of Th to Cm missed by up to 1 eV per atom.", "The formation energy is relative to bcc Cs, bcc Na, tetragonal Pa and O₂ molecules.", "Our list of phases has no other structure of this formula, so none was compared.", "Few compounds of Pa have been made, so a missing competing phase is likelier than usual.", "Protactinium has no stable isotope, so this crystal is radioactive.", "Where empty 5f levels set the gap, that in r²SCAN can be far narrower than a hybrid functional's, and we haven't tested it against measurement.", "With spin–orbit coupling a gap in r²SCAN is usually too narrow, so it needn't be nearer the real one than the gap without."], "values": {"formation_energy_eV_per_atom": -3.286, "energy_above_hull_meV_per_atom": 28, "cohesive_energy_eV_per_atom": 6.46, "band_gap_eV": 3.43, "gap_is_direct": false, "least_direct_gap_eV": 3.6, "density_g_per_cm3": 7.14, "volume_Å3_per_atom": 15.34, "magnetic_order": "none", "formation_energy_with_spin_orbit_eV_per_atom": -3.307, "band_gap_with_spin_orbit_eV": 2.82, "least_direct_gap_with_spin_orbit_eV": 2.97, "dimensions_of_bonding": 3, "is_polar": false, "nearest_neighbours_Å": {"Pa–O": 2.19, "Na–O": 2.47, "Cs–O": 3.05}, "neighbours": {"Cs": "12 O at 3.05 Å [CsO₁₂ icosahedron]", "Na": "8 O (4 at 2.47 and 4 at 3.05 Å) [distorted NaO₈ cube; 4 more O at 3.54 Å]", "Pa": "6 O at 2.19 Å [PaO₆ octahedron]", "O": "2 Pa at 2.19 Å (152° apart), 2 Na at 2.47 and 3.05 Å and 1 Cs at 3.05 Å"}, "shortest_distances_of_other_pairs_Å": {"Cs–Pa": 3.68, "Na–Pa": 3.68}, "lowest_mixture_of_other_formulas": [{"formula": "NaPa3O8", "space_group": "C2/m", "share_of_atoms": 0.45, "formation_energy_eV_per_atom": -3.708, "structure_is_from": "our own calculations"}, {"formula": "Na3PaO4", "space_group": "Fmmm", "share_of_atoms": 0.3, "formation_energy_eV_per_atom": -2.733, "structure_is_by_analogy": true}, {"formula": "CsPaO3", "space_group": "Fd-3m", "share_of_atoms": 0.25, "formation_energy_eV_per_atom": -3.303, "structure_is_from": "our own calculations"}], "energy_above_that_mixture_meV_per_atom": 28}, "structure": {"cell": {"a": 8.497}, "sites": [["Cs", "2a", 0, 0, 0], ["Na", "6b", 0, 0.5, 0.5], ["Pa", "8c", 0.25, 0.25, 0.25], ["O", "24g", 0, 0.2056, 0.2946]], "relaxed_in": "r²SCAN", "before_relaxation": {"source": "a calculated one from the Alexandria database", "space_group": "Im-3", "cell": {"a": 8.565}, "sites": [["Cs", "2a", 0, 0, 0], ["Na", "6b", 0, 0.5, 0.5], ["Pa", "8c", 0.25, 0.25, 0.25], ["O", "24g", 0, 0.2083, 0.292]]}}, "notes_on_the_results": {"notes": ["Through its 8 O, Na shares edges with 4 Na and 8 Pa. Through its 6 O, Pa shares edges with 6 Na, and corners with 6 Pa (Pa–O–Pa 152°). That count leaves out Cs.", "No moments survive from a start with parallel spins.", "The band gap is indirect, from Γ to H. The least direct gap lies at Γ."]}, "run_times": {"relaxation_and_ground_state": ["The learned potential PET-MAD, first guess at the structure, which DFT may not use (20 atoms): 10 s on 4 vCPUs (AMD EPYC).", "r²SCAN single point, 3 runs (20 atoms): from 7 s (3×3×3 k-mesh) to 20 s (32 k-points, spin-polarised) on 4 vCPUs (Intel Xeon), summing to 43 s.", "r²SCAN relaxation (20 atoms, 32 k-points, 6 steps): 23 s on 4 vCPUs (Intel Xeon).", "r²SCAN single point with band energies, 2 runs (20 atoms, 3×3×3 k-mesh): 10 s (bands at 4 k-points) and 17 s (bands at 22 k-points) on 4 vCPUs (Intel Xeon).", "r²SCAN+SOC single point with band energies, 2 runs (20 atoms, 3×3×3 k-mesh): 11 s (with a search for the band edges over many further k-points) and 15 s (bands at 8 k-points) on 16 vCPUs (Intel Xeon).", "Together these used 14 vCPU-minutes."]}}